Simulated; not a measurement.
{"material": "P4/nmm LaOF(001) on P-6m2 WN(10-10)", "what": "A dielectric film's permittivity, and the inverse capacitance of its ideal interface, calculated in r²SCAN+rVV10", "check_against_measurements": "The interface capacitance from this method failed its check against measurements, so it is only an ideal, abrupt interface's and shouldn't be taken for a real device's. On six measured capacitors it did worse than guessing, being about 60 m²/F too low for two of amorphous Al₂O₃, for which sapphire stood in, and from 7 too low to 9 too high for the others. The permittivities were far better than guessing, but also missed the bars that were set beforehand: the static one through a few crystals with soft modes, and the electronic one narrowly.", "cell": {"method": "Both lattices are from r²SCAN+rVV10 in VASP, and the electrode is strained to fit the film. This is the pair's smallest fit, whose faces needn't be those that would grow. The learned potential PET-MAD, with D3's dispersion, relaxed 32 placings and chose the endings and how the two lie. r²SCAN+rVV10 in our DFT code then relaxed the stack to 0.01 eV/Å, within any symmetry that it nearly had, and with the electrode's last 3 Å held where that potential left it. The DFT runs have no spin. It wasn't searched for unstable modes, and nothing tests whether the two would react.", "film": {"bulk_lattice_lengths_A": [4.059, 4.059, 5.797], "atoms": 24, "thickness_between_outer_atoms_A": 22.3, "plane_at_the_interface_before_relaxing": "1 F"}, "electrode": {"bulk_lattice_lengths_A": [2.845, 2.845, 2.888], "atoms": 16, "thickness_between_outer_atoms_A": 8.0, "plane_at_the_interface_before_relaxing": "2 N", "strain_in_the_plane": "+0.9% and −0.6%"}, "shortest_distance_across": "2.15 Å, from the electrode's W to the film's F"}, "definitions": "The permittivity is along the film's normal. For a film of thickness t, 1/C per area is t/(ε ε₀) plus this one interface's inverse capacitance, and a capacitor's other interface adds its own. t counts from where the film would begin if all its atoms had the density of its middle, and each Å by which that plane is moved into the film adds 11.29/ε m²/F. A negative value only means that the film acts thinner than t. The added oxide thickness is the same quantity in Å of SiO₂. The electrode's imperfect screening is included. A small part of that, the Fermi level's rise within its bands, was worked out from its levels outside the program. Here t counts from 0.94 Å above the electrode's highest atom. Our DFT code's own output counts t from the input's dielectric_boundary, midway between the two sides, and lacks that small part, so it prints another value.", "with_relaxed_ions": {"method": "r²SCAN+rVV10, on 7×7 k-points with 0.15 eV of Gaussian smearing. A charged sheet over the film draws in 3×10¹² electrons per cm², and the values come from a straight line through the potential's change in the film. The ions relax in its field, at 0 K, with the film free along its normal and in shear but clamped in its plane. Constant forces cancel those that the first relaxation left.", "program": "Our DFT code (PAW, 500 eV)", "known_error": "The permittivity was a median of 4% from measurements at room temperature, on 39 crystals, but four of the five measured above 30 came out 18 to 110% too high. The inverse capacitance failed its check, and in trials on about 40 stacks a thicker film, a tighter relaxation or an electrode's finer k-mesh moved it by up to 0.8 m²/F, but for one that then fell into another structure.", "warnings": ["Some of these results are doubtful; see the notes after them."], "errors_from_the_lines_bend_and_any_leak_alone": {"permittivity": 0.5, "inverse_capacitance_m2_per_F": 0.6}, "static_permittivity": 10.7, "inverse_interface_capacitance_m2_per_F": 0.4, "added_oxide_thickness_A": 0.1, "notes_on_the_results": {"warnings": ["The gate stack's results may be inaccurate because the permittivity varies by 4.8% near the middle of the film. Use a thicker film of one material."]}}, "with_frozen_ions": {"method": "r²SCAN+rVV10, on 7×7 k-points with 0.15 eV of Gaussian smearing. A charged sheet over the film draws in 3×10¹² electrons per cm², and the values come from a straight line through the potential's change in the film. The ions are frozen.", "program": "Our DFT code (PAW, 500 eV)", "known_error": "The permittivity was 5% too high on average, against 36 measured crystals. This inverse capacitance wasn't compared with measurements. A k-mesh twice as fine moved it by up to 0.3 m²/F on ten electrodes. VASP repeated it within 0.5 on five of the six stacks that had a value in both codes.", "warnings": ["Some of these results are doubtful; see the notes after them."], "errors_from_the_lines_bend_and_any_leak_alone": {"permittivity": 0.06, "inverse_capacitance_m2_per_F": 0.8}, "electronic_permittivity": 3.15, "inverse_interface_capacitance_m2_per_F": 0.5, "added_oxide_thickness_A": 0.2, "notes_on_the_results": {"warnings": ["The gate stack's results may be inaccurate because the permittivity varies by 1.8% near the middle of the film. Use a thicker film of one material."]}}, "bulk_crystal": {"method": "The dielectric response of the film's bulk crystal in r²SCAN+rVV10, along the film's normal, at 0 K and in a fixed cell", "program": "our DFT code", "known_error": "Against measurements, the electronic value was 5% too high on average (41 crystals). The static one was a median of 5% off (43), but up to 60% too high where a mode is soft, and over three times too high in rutile.", "pressure_at_this_lattice_GPa": 0.3, "static_permittivity": 10.7, "electronic_permittivity": 3.15}, "structure": {"about": "As relaxed above. The first 24 atoms are the film's.", "cell_in_the_plane_A": [[4.059, 0.0], [0.0, 4.059]], "symbols": "F La O O La F F La O O La F F La O O La F F La O O La F W N W N W N W N W N W N W N W N", "positions_A": "0.03 4.07 37.85; 4.09 2.04 36.51; 4.09 0.01 35.10; 2.06 2.04 35.38; 2.06 4.07 33.97; 0.03 0.01 32.26; 2.06 2.04 32.39; 0.04 2.04 30.68; 0.04 0.01 29.40; 2.07 2.04 29.44; 2.07 0.01 28.16; 0.04 0.01 26.51; 2.07 2.04 26.53; 0.04 2.04 24.87; 0.04 0.01 23.61; 2.07 2.04 23.62; 2.07 0.01 22.36; 0.04 0.02 20.69; 2.07 2.04 20.73; 4.09 2.05 19.06; 4.08 0.02 17.78; 2.08 2.05 17.85; 2.00 0.02 16.58; 0.63 2.05 15.54; 3.72 1.02 6.00; 3.72 3.05 6.71; 0.68 2.04 8.35; 0.68 0.01 9.23; 3.69 0.99 10.90; 3.79 2.99 11.66; 0.67 2.04 13.39; 0.69 0.01 13.98; 1.69 3.05 6.00; 1.69 1.02 6.71; 2.71 0.01 8.35; 2.71 2.04 9.23; 1.73 3.08 10.90; 1.63 1.08 11.65; 2.71 0.01 13.20; 2.69 2.03 13.97"}, "run_times": ["structure search with the learned potential PET-MAD and D3 (40 atoms): 95 s on 16 vCPUs (AMD EPYC).", "r²SCAN+rVV10 relaxation of the stack in our DFT code (40 atoms): 161 s on 16 vCPUs (AMD EPYC).", "r²SCAN+rVV10 gating of the stack with frozen ions in our DFT code (40 atoms): 223 s on 16 vCPUs (AMD EPYC).", "r²SCAN+rVV10 gating of the stack with relaxed ions in our DFT code (40 atoms): 716 s on 16 vCPUs (AMD EPYC).", "r²SCAN+rVV10 dielectric response of the bulk crystal in our DFT code (6 atoms): 29 s on 16 vCPUs (AMD EPYC)."]}